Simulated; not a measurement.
{"film": "amorphous In–Ga oxide (In:Ga = 1:5)", "defect": "one H in an oxygen vacancy", "method": "Plane-wave PAW DFT in VASP 6.6.1, with the potentials In_d, Ga_d_GW, Zn, O and H, at 450 eV, in a periodic amorphous cell of about 72 metal atoms, made self-consistent at the one k-point (¼, ¼, ¼). Each run begins with a rough one in PBEsol, which in a charged cell gives a BRMIX warning, as it starts from neutral atoms. Every run is a single point at a structure that r²SCAN relaxed in our DFT code, in a cell that a learned potential had quenched. A defect's structure is a minimum from a search about one site. It needn't be the lowest there, nor its charge the stable one. The cell has one defect for about 100 O, and a uniform background cancels any charge. Its O are matched to the perfect film's by the least movement, which also names any vacant site, and a distance from the defect is from the nearest of that site and its H. r²SCAN and LAK are meta-GGAs, and HSE06 is a screened hybrid. A quadrupole coupling, as NMR sees it, is C_Q = eQV_zz/h, where V_zz is the largest principal value in size of the electric field gradient at the nucleus, with the atoms at rest and no spin. η is that tensor's asymmetry, from 0 to 1, and near 1 the sign of C_Q means little. Q is 2.85783 for ²H, −25.58 for ¹⁷O, 772 for ¹¹⁵In, 107 for ⁷¹Ga and 122 for ⁶⁷Zn, in mb (Pyykkö, Mol. Phys. 116, 1328, 2018), the last good to 8%. The cores are frozen, so their polarisation is left out. The atoms described are any H, any hydroxyl's O, the nearest metal to any H on metal and, where electrons are trapped, the nearby metal or pair of metals whose spheres gain most s electrons in r²SCAN. Beside an H, those must also match the metals that hold the electrons in our DFT code. If that leaves no O or no metal, the most changed one is added, which is that within 4 Å whose 1s level the defect moves most, up or down. In, Ga and Zn count as bonded to O within 2.65, 2.35 and 2.5 Å, and to H within 2.45, 2.2 and 2.25, and H to O within 1.3.", "film's_making": "The film is modelled by 8 cubic, periodic and stoichiometric cells of 180 atoms, with no surface and no hydrogen of their own. A learned potential cooled each from a melt, at 10 K/ps from 1,900 to 700 K, at no pressure. r²SCAN relaxed the cells to zero pressure, though a cube keeps a shear stress of about 1 GPa, and aged them: it put a vacancy (neutral, and +2) or a proton at each O, or a hydride beside each metal atom, relaxed, undid that and relaxed again, and kept any form that was over 0.04 eV lower with no O–O or metal–metal bond. A wider search can still find lower ones. A sputtered or ALD film isn't made so, and its structure may differ.", "known_errors": "Against PySCF's r²SCAN with all electrons in 11 small molecules, the gradients at In, Ga and Zn were on average 10 to 12% too small with the usual potentials, and 2 to 4% with semicore ones, which free the next s and p shells. With either they were about 4% too small at O, and 3% too large at H. In four cells of amorphous InGaZnO₄, semicore potentials raised In's by 10%, Ga's by 9% and Zn's by 4%. No value here is corrected for that. In five defects' cells with the usual potentials, a cutoff of 600 eV or four k-points moved an element's in r²SCAN by under 1% on average. No larger cell was tried, and no second code has repeated a film.", "lab_check": "Against seven measured couplings of Zn, Ga and O in crystalline oxides and hydroxides, r²SCAN's median miss was 20%, which misses our bar of 15%, LAK's 20% and HSE06's 18%. r²SCAN's were 20 to 26% too small at three Ga, 43% at the one Zn, and up to 17% too large at three O. With semicore potentials, which we tried afterwards, its median miss was 18%. We found none at In or H, or in a film.", "series": "Quadrupole couplings: single H atoms in oxygen vacancies in amorphous In–Ga oxide (In:Ga = 1:5)", "cell": {"name": "cell 5, site 128, from a later search", "atoms_with_no_defect": "In12 Ga60 O108", "side_Å": 12.96, "film's_density_g/cm³": 5.5}, "charge": "−1", "hydrogen_is": "H on metal", "metals_about_the_vacant_site_in_the_perfect_film": "InGa2", "atoms_within_4_Å_of_the_defect_or_described_below,_by_their_numbers_in_this_cell,_xyz_in_Å": "the vacant site: 1.32 1.39 -0.18; H 179: 0.00 0.00 0.00; Ga 26: 2.69 1.92 0.34; In 2: 0.20 1.48 1.15; In 0: 0.48 -1.65 1.04; O 88: 2.51 2.87 -1.35; Ga 66: 0.63 2.89 -1.70; O 140: -1.61 -1.52 0.91; O 120: -0.67 2.71 -0.43; O 147: -0.21 -1.10 -2.24; O 122: 0.59 -0.14 2.54; Ga 20: -1.59 -1.85 -0.98; O 150: 2.17 -1.47 -0.25; Ga 44: 1.59 -1.38 -1.98; O 160: 4.20 0.80 -0.07; O 132: 0.26 1.58 -2.94; O 161: -2.55 -0.32 -1.62; Ga 22: -1.28 0.40 -2.87; O 142: -0.17 -3.14 -0.53; O 74: 3.57 2.72 1.84; O 151: 0.82 3.55 2.28; Ga 17: 3.76 -0.90 0.43; O 91: -1.43 2.09 2.40; O 169: 2.54 -0.23 -3.08; Ga 25: 3.65 2.74 -2.84; Ga 15: -2.84 -1.21 2.19; O 83: 0.61 4.76 -1.87; O 73: 3.67 -0.47 2.24; Ga 54: 1.56 0.93 -4.13", "about_this_form": ["A wider search in r²SCAN has since found a lower form at this site and charge.", "Its H is bonded as at charge +1, and metals nearby trap the two further electrons. Except in Ga-rich films with no In, such forms nearly always lie over their site's form at +1 in HSE06, even with the Fermi level at the conduction edge.", "The film doesn't go back once this defect is undone, so its changes include a lasting rearrangement."], "nuclei": [{"nucleus": "²H of atom 179", "is": "an H on metal", "neighbours_(and_how_many_O_each_metal_has)": "In at 1.89 Å (4 O), In at 2.01 Å (5 O); nearest O at 2.40 and 2.51 Å", "C_Q_MHz": {"r²SCAN": 0.036, "LAK": 0.038, "HSE06": 0.037}, "η": {"r²SCAN": 0.8, "LAK": 0.8, "HSE06": 0.79}}, {"nucleus": "¹⁷O of atom 140", "is": "the most changed O within 4 Å", "neighbours_(and_how_many_O_each_metal_has)": "Ga at 1.80 Å (4 O), Ga at 1.92 Å (5 O), In at 2.10 Å (5 O)", "from_the_defect_Å": 2.4, "in_the_perfect_film": "Ga at 1.91 Å (4 O), Ga at 2.00 Å (5 O), In at 2.18 Å (5 O), In at 2.33 Å (6 O)", "moved_from_there_Å": 0.91, "in_the_perfect_film_in_r²SCAN": {"C_Q_MHz": 2.74, "η": 0.49}, "C_Q_MHz": {"r²SCAN": 5.16, "LAK": 4.88, "HSE06": 5.33}, "η": {"r²SCAN": 0.84, "LAK": 0.85, "HSE06": 0.84}}, {"nucleus": "¹¹⁵In of atom 2", "is": "a metal with a share of the trapped electrons", "neighbours": "O at 2.15, 2.17, 2.19 and 2.44 Å; H at 1.89 Å; nearest metal Ga at 2.66 Å", "from_the_defect_Å": 1.74, "in_the_perfect_film": "O at 2.05, 2.08, 2.11, 2.13, 2.33 and 2.65 Å; nearest metal Ga at 3.08 Å", "moved_from_there_Å": 0.54, "s_electrons_gained_in_r²SCAN": 0.07, "in_the_perfect_film_in_r²SCAN": {"C_Q_MHz": 395, "η": 0.2}, "C_Q_MHz": {"r²SCAN": -112, "LAK": -128, "HSE06": -125}, "η": {"r²SCAN": 0.88, "LAK": 0.77, "HSE06": 0.83}}, {"nucleus": "⁷¹Ga of atom 26", "is": "a metal with a share of the trapped electrons", "neighbours": "O at 1.91, 1.92 and 1.95 Å; nearest metal In at 2.66 Å", "from_the_defect_Å": 1.57, "in_the_perfect_film": "O at 1.82, 1.83, 1.84 and 1.86 Å; nearest metal Ga at 2.86 Å", "moved_from_there_Å": 0.42, "s_electrons_gained_in_r²SCAN": 0.15, "in_the_perfect_film_in_r²SCAN": {"C_Q_MHz": -17.6, "η": 0.42}, "C_Q_MHz": {"r²SCAN": 22.6, "LAK": -24.5, "HSE06": -23.4}, "η": {"r²SCAN": 0.99, "LAK": 0.92, "HSE06": 0.97}}], "other_atoms_within_4_Å": {"columns": "the atom (and its neighbours), its distance from the defect in Å, C_Q in MHz in the perfect film in r²SCAN, the same here in r²SCAN, LAK and HSE06, and η here in r²SCAN", "rows": ["In 0 (5 O and 1 H, was 5 O) 2.01 137 62 61 63 0.43", "O 88 (Ga3) 2.23 3.97 4.71 4.44 4.87 0.43", "Ga 66 (4 O, was 5 O) 2.24 5.2 25.1 25.1 25.8 0.14", "O 120 (InGa2) 2.40 4.93 5.96 5.54 6.17 0.74", "O 147 (Ga3) 2.51 4.83 4.12 3.95 4.25 0.77", "O 122 (In2Ga) 2.61 3.72 4.64 4.27 4.83 0.74", "Ga 20 (5 O) 2.63 24.4 15.7 15.8 16.1 0.41", "O 150 (InGa2) 2.64 6.45 5.91 5.56 6.11 0.44", "Ga 44 (4 O) 2.89 9.0 7.1 7.2 7.6 0.84", "O 160 (InGa2) 2.94 5.10 4.69 4.40 4.87 0.38", "O 132 (Ga3) 2.96 5.60 5.44 5.06 5.68 0.75", "O 161 (Ga3) 3.04 -4.57 5.38 5.07 5.56 0.86", "Ga 22 (5 O) 3.17 16.8 9.8 9.7 10.1 0.80", "O 142 (InGa2) 3.19 -5.66 -5.82 -5.54 -6.00 0.98", "O 74 (In2Ga2) 3.31 -2.89 1.69 1.67 1.67 0.69", "O 151 (In2Ga2) 3.32 2.45 2.48 2.34 2.65 0.30", "Ga 17 (4 O) 3.40 10.6 13.5 13.6 13.9 0.41", "O 91 (InGa2) 3.49 4.79 -5.00 -4.71 -5.19 0.88", "O 169 (InGa2) 3.54 5.72 5.54 5.15 5.74 0.46", "Ga 25 (4 O) 3.78 -20.3 -19.8 -20.0 -20.6 0.71", "Ga 15 (4 O) 3.79 -16.3 -14.8 -14.9 -15.6 0.28", "O 83 (Ga3) 3.84 6.69 6.54 6.13 6.75 0.37", "O 73 (InGa2) 3.85 5.77 5.41 5.10 5.60 0.50", "Ga 54 (4 O) 3.98 -12.5 -16.3 -16.3 -17.0 0.76"]}, "run_times": ["r²SCAN ground state, with core levels and field gradients, in VASP, 2 runs (180 atoms): 736 to 899 s each on 16 vCPUs (AMD EPYC).", "LAK ground state, with core levels and field gradients, in VASP (180 atoms): 669 s on 16 vCPUs (Intel Xeon).", "HSE06 ground state, with core levels and field gradients, in VASP (180 atoms): 3,662 s on 16 vCPUs (AMD EPYC)."]}